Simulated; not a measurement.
{"formula": "ZrB12", "space_group": "Fm-3m", "property": "the elastic constants, and the bulk, shear and Young's moduli", "method": {"name": "small strains, starting from the crystal as relaxed in BLYP", "program": "our DFT code", "run_in": "BLYP", "as_run": ["Our DFT code strained the relaxed crystal, in BLYP."], "in_general": "The cell is strained slightly along each independent direction, its atoms are relaxed, and the elastic constants are read from the stresses, in the ground state's own method and magnetic order. The moduli are Hill's means for a dense polycrystal at 0 K. They say how a perfect crystal gives at first, and nothing of when it yields or breaks. Our DFT code, VASP or ABINIT gives the forces and stresses, and our own scripts fit the constants to them. Outside our DFT code they also relax the atoms, and they correct VASP's stress for its cutoff."}, "notes": ["Our DFT code strained the relaxed crystal, in BLYP."], "values": {"bulk_modulus_in_GPa": 221, "shear_modulus_in_GPa": 202, "Young's_modulus_in_GPa": 465}, "structure": {"cell": {"a": 7.45}, "sites": [["Zr", "4a", 0, 0, 0], ["B", "48i", 0.5, 0.1698, 0.1698]], "relaxed_in": "BLYP", "starting_structure": "a measured one from the Crystallography Open Database"}, "notes_on_the_results": {"notes": ["Elastic constants in GPa (atoms relaxed under strains of about 2%): C₁₁ = 426, C₁₂ = 118, C₄₄ = 243.", "A polycrystal, by Hill's mean: bulk modulus 221 GPa, shear modulus 202 GPa, Young's modulus 465 GPa, Poisson's ratio 0.15."]}, "run_times": {"this_calculation": ["Our DFT code, BLYP relaxation in a fixed cell for the elastic constants, 2 runs (13 atoms, 13×13×13 k-mesh): 7 s (3 steps) and 38 s (5 steps) on 16 vCPUs."]}}